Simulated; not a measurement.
{"formula": "Ba2TaMoN5", "space_group": "Cmc2_1", "property": "effective masses", "method": {"name": "r²SCAN without spin–orbit coupling or phonons, as the bare bands' conductivity masses, averaged over each edge's carriers at 300 K", "program": "The DFT code and BoltzTraP2 26.3.1", "known_error": "In our tests against HSE06 with spin–orbit coupling, r²SCAN's mean masses were 8% off for the electrons of 12 semiconductors and 13% off for the holes of nine, which were mostly too light."}, "notes": ["A carrier's mass is the harmonic mean over directions.", "The distance to the next band is the least at one k-point, among the states within 0.1 eV of the edge.", "Spin–orbit coupling on its heavy atoms can change the masses markedly.", "Coordinates of k are in the reciprocal axes of the conventional cell.", "The remaining notes are on the crystal's structure and ground state.", "The gap in r²SCAN is typically 20 to 30% too narrow, by our tests."], "structure": {"cell": {"a": 3.35, "b": 15.751, "c": 11.41}, "sites": [["Ba", "4a", 0, 0.1168, 0], ["Ba", "4a", 0, 0.1358, 0.3551], ["Ta", "4a", 0, 0.2138, 0.6427], ["Mo", "4a", 0, 0.4417, 0.2312], ["N", "4a", 0, 0.0382, 0.6513], ["N", "4a", 0, 0.2932, 0.0395], ["N", "4a", 0, 0.3274, 0.2765], ["N", "4a", 0, 0.3282, 0.6722], ["N", "4a", 0, 0.4968, 0.3649]], "relaxed_in": "r²SCAN", "starting_structure": "a calculated one from the Alexandria database"}, "values": {"electron_mass_mₑ": 1.4, "electron_masses_by_direction_mₑ": {"along a": 0.49, "along c": 8.4, "along b": 21}, "electron_density_of_states_mass_mₑ": 4.0, "effective_density_of_conduction_states_at_300_K_per_cm3": 2e+20, "conduction_bottom_at": "zone-boundary point k = (0.5, 0.5, 0)", "distance_to_the_next_conduction_band_eV": 0.0, "hole_mass_mₑ": 2.1, "hole_masses_by_direction_mₑ": {"along c": 1.4, "along a": 1.8, "along b": 7.7}, "hole_density_of_states_mass_mₑ": 3.9, "effective_density_of_valence_states_at_300_K_per_cm3": 1.9e+20, "valence_top_at": "near k = (0.3, 1, 0)", "distance_to_the_next_valence_band_eV": 0.14}, "ground_state": {"method": "r²SCAN", "program": "dft", "energy_above_hull_meV_per_atom": 60, "magnetic_order": "none"}, "run_times": {"this_property": ["r²SCAN single point with band energies, 6 runs (18 atoms, 40 k-points): from 13 s (bands at 48 k-points) to 40 s (bands at 320 k-points) on 16 vCPUs (AMD EPYC), summing to 2.6 min.", "r²SCAN single point with band energies (18 atoms, 40 k-points, bands at 1 k-point): 11 s on 4 vCPUs (AMD EPYC).", "BoltzTraP2, band interpolation and Boltzmann transport (18 atoms, 5 bands, 722 irreducible k-points): 17 s on 4 vCPUs (AMD EPYC).", "Together these used 44 vCPU-minutes."]}}